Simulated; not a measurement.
{"material": "amorphous Si₀.₆Al₀.₄O₀.₇₂N₀.₇₂ on GaAs", "family": "amorphous insulators on silicon, germanium and other cubic channels", "design": {"channel": "GaAs", "host": "Si", "guest": "Al", "share": 0.4, "nitrogen": 0.5}, "what": "one periodic stack of amorphous Si₀.₆Al₀.₄O₀.₇₂N₀.₇₂ and GaAs(001), with two interfaces", "formula": "Al27Ga48As40N53O53Si40", "method": "A stack is periodic, with two abrupt interfaces on GaAs(001), and has no native oxide, interlayer, hydrogen or fixed charge. Both of the channel's faces end in Ga. The insulator has just enough extra anions to take the electrons of the faces' cut bonds. The insulator was melted and quenched between the faces by the learned potential PET-MAD, with every mass set to 25 u, under restraints that keep the channel whole, its back bonds free of anions, the anions apart and the film unpolarised. Then r²SCAN relaxed it for up to about eight steps at one k-point, with the channel's inner planes held, and lined up the two sides by the potentials at their atoms. The insulator's edges are medians over 6 cells of the glass alone, which PET-MAD quenched and r²SCAN relaxed. They are from PBE0 with 1/ε∞ of exact exchange, in one snapshot of PET-MAD's zero-point and 300 K vibrations. The channel's edges are HSE06's at r²SCAN's lattice, with the valence edge raised as spin–orbit coupling raises r²SCAN's. The code is our DFT code, but for the channel's lattice and spin–orbit shift and the glass's ε∞, which are VASP's.", "check_against_measurements": {"summary": "This method failed its check, against internal photoemission from one group on 12 channels and photoemission from seven groups on silicon. Between channels, a change in the insulator's conduction edge over the channel's valence edge was 0.68 eV off (root mean square), where 0.5 was allowed and predicting no change gives 0.70. A change of insulator was 0.69 eV off for electrons, against 0.64, and 0.87 for holes, against 0.92. Without silica, both were about twice as far off as predicting no change. Against internal photoemission, the conduction edges of insulators other than silica lay 0.5 eV too low on silicon, on average, and 0.5 eV too high on germanium. Barriers for holes were 0.7 eV too high on average, and Al₂O₃'s and HfO₂'s on silicon 0.9 to 2.3 eV too high. Nine of the alloy channels weren't compared, SiGe among them. The channel's gap, which the barrier for electrons subtracts, is unchecked, as are the density, the permittivity and the bonds.", "properties": {}}, "caveats": ["The potential feels no long-range field, and it sets where the ions near the interface end up, and so the interface's dipole. Melting eight pairs again in r²SCAN moved their mean barriers by up to 0.7 eV, and the standard errors leave that out.", "A stack has a gap if r²SCAN gives it over 0.3 eV at its one k-point. The others are averaged in, and the mean is unsound if they are the majority.", "By our own rule, a cell is partly crystallised if its cations' strongest Bragg peak is over half a perfect crystal's. Glassy ones have 0.15 to 0.4 of it, and some lie between.", "The hybrid's gaps of these glasses can miss those of real films by about 2 eV either way. Silica's is 9.9 eV against a measured 8.9 (Afanas'ev and Stesmans, 2000)."], "this_stack": {"electron_barrier_ev": 2.577, "hole_barrier_ev": 2.028, "r2scan_gap_at_one_k_point_ev": 1.408}, "mean_of_all_stacks": {"electron_barrier_ev": 2.521, "hole_barrier_ev": 2.083, "percent_with_a_gap": 80.0}, "partly_crystallised": false, "strongest_bragg_peak_of_the_cations": 0.149, "mean_atom_of_the_channel_faces": {"bonds_to_insulator_anions": 1.938, "bonds_to_insulator_cations": 0.438, "bonds_along_the_face": 0.0, "share_with_under_four_bonds": 0.125}, "largest_force_left_ev_angstrom": 0.098, "quench_ps": 14.1, "structure_from_learned_potential": {"lattice_angstrom": [[11.336, 0.0, 0.0], [0.0, 11.336, 0.0], [0.0, 0.0, 32.603]], "sites_fractional": [["Ga", 0.9984, 0.0259, 0.4306], ["Ga", 0.217, 0.1984, 0.4502], ["Ga", 0.0349, 0.5083, 0.4344], ["Ga", 0.2932, 0.7974, 0.4274], ["Ga", 0.5421, 0.9857, 0.4469], ["Ga", 0.7183, 0.2307, 0.4133], ["Ga", 0.4926, 0.509, 0.4354], ["Ga", 0.7224, 0.7119, 0.4417], ["As", 0.1439, 0.3627, 0.3972], ["As", 0.3764, 0.115, 0.4009], ["As", 0.1238, 0.8849, 0.3925], ["As", 0.3706, 0.6283, 0.3894], ["As", 0.6071, 0.386, 0.3872], ["As", 0.8804, 0.1332, 0.382], ["As", 0.6368, 0.8636, 0.3926], ["As", 0.8822, 0.6245, 0.3981], ["Ga", 0.0117, 0.2607, 0.3461], ["Ga", 0.2557, 0.0082, 0.3496], ["Ga", 0.001, 0.7508, 0.3494], ["Ga", 0.2489, 0.4986, 0.3478], ["Ga", 0.4849, 0.2424, 0.3497], ["Ga", 0.7486, 0.9937, 0.3469], ["Ga", 0.5051, 0.7522, 0.3479], ["Ga", 0.7536, 0.503, 0.3486], ["As", 0.125, 0.125, 0.3042], ["As", 0.375, 0.375, 0.3042], ["As", 0.125, 0.625, 0.3042], ["As", 0.375, 0.875, 0.3042], ["As", 0.625, 0.125, 0.3042], ["As", 0.875, 0.375, 0.3042], ["As", 0.625, 0.625, 0.3042], ["As", 0.875, 0.875, 0.3042], ["Ga", 0.0, 0.0, 0.2608], ["Ga", 0.25, 0.25, 0.2608], ["Ga", 0.0, 0.5, 0.2608], ["Ga", 0.25, 0.75, 0.2608], ["Ga", 0.5, 0.0, 0.2608], ["Ga", 0.75, 0.25, 0.2608], ["Ga", 0.5, 0.5, 0.2608], ["Ga", 0.75, 0.75, 0.2608], ["As", 0.125, 0.375, 0.2173], ["As", 0.375, 0.125, 0.2173], ["As", 0.125, 0.875, 0.2173], ["As", 0.375, 0.625, 0.2173], ["As", 0.625, 0.375, 0.2173], ["As", 0.875, 0.125, 0.2173], ["As", 0.625, 0.875, 0.2173], ["As", 0.875, 0.625, 0.2173], ["Ga", 0.0, 0.25, 0.1739], ["Ga", 0.25, 0.0, 0.1739], ["Ga", 0.0, 0.75, 0.1739], ["Ga", 0.25, 0.5, 0.1739], ["Ga", 0.5, 0.25, 0.1739], ["Ga", 0.75, 0.0, 0.1739], ["Ga", 0.5, 0.75, 0.1739], ["Ga", 0.75, 0.5, 0.1739], ["As", 0.125, 0.125, 0.1304], ["As", 0.375, 0.375, 0.1304], ["As", 0.125, 0.625, 0.1304], ["As", 0.375, 0.875, 0.1304], ["As", 0.625, 0.125, 0.1304], ["As", 0.875, 0.375, 0.1304], ["As", 0.625, 0.625, 0.1304], ["As", 0.875, 0.875, 0.1304], ["Ga", 0.0023, 0.0007, 0.0849], ["Ga", 0.2492, 0.2494, 0.0871], ["Ga", 0.9997, 0.5011, 0.0871], ["Ga", 0.2468, 0.7523, 0.0845], ["Ga", 0.5003, 0.0026, 0.089], ["Ga", 0.7516, 0.2472, 0.0874], ["Ga", 0.4936, 0.5113, 0.0878], ["Ga", 0.7497, 0.7459, 0.0867], ["As", 0.1187, 0.3725, 0.0439], ["As", 0.3865, 0.1341, 0.0444], ["As", 0.1194, 0.8755, 0.0368], ["As", 0.3827, 0.6423, 0.0404], ["As", 0.621, 0.3783, 0.0501], ["As", 0.8792, 0.1291, 0.04], ["As", 0.6201, 0.8739, 0.049], ["As", 0.8837, 0.6273, 0.0396], ["Ga", 0.9824, 0.2695, 0.9936], ["Ga", 0.2654, 0.0055, 0.0033], ["Ga", 0.9717, 0.7711, 0.9879], ["Ga", 0.2651, 0.492, 0.0087], ["Ga", 0.5042, 0.272, 0.9998], ["Ga", 0.7653, 0.975, 0.0064], ["Ga", 0.497, 0.7929, 0.9917], ["Ga", 0.7543, 0.486, 0.0071], ["Al", 0.5328, 0.3687, 0.6729], ["Si", 0.9767, 0.1764, 0.507], ["O", 0.8648, 0.9506, 0.462], ["N", 0.2965, 0.0802, 0.6717], ["Si", 0.289, 0.7397, 0.7296], ["O", 0.8577, 0.4689, 0.8294], ["Si", 0.1323, 0.9448, 0.7691], ["N", 0.1343, 0.0787, 0.7446], ["N", 0.6672, 0.7082, 0.692], ["O", 0.1199, 0.7622, 0.5546], ["O", 0.3739, 0.8991, 0.9694], ["Al", 0.5866, 0.5935, 0.9219], ["Si", 0.7435, 0.0506, 0.4803], ["Si", 0.6054, 0.0918, 0.934], ["O", 0.2891, 0.4738, 0.7237], ["O", 0.1031, 0.4742, 0.8017], ["O", 0.9257, 0.9014, 0.5393], ["N", 0.2709, 0.7175, 0.4944], ["Si", 0.01, 0.4525, 0.523], ["N", 0.2548, 0.0838, 0.9526], ["O", 0.6513, 0.4821, 0.9584], ["O", 0.7275, 0.8524, 0.897], ["N", 0.6329, 0.9546, 0.7428], ["N", 0.3994, 0.1033, 0.7463], ["Si", 0.9128, 0.145, 0.6629], ["N", 0.0693, 0.1292, 0.4681], ["N", 0.6913, 0.9424, 0.654], ["N", 0.3983, 0.2953, 0.6868], ["Al", 0.9458, 0.1931, 0.8239], ["O", 0.6036, 0.7469, 0.7931], ["N", 0.8901, 0.4335, 0.7376], ["Al", 0.9288, 0.5456, 0.609], ["O", 0.5923, 0.962, 0.8362], ["Si", 0.3494, 0.9878, 0.9275], ["N", 0.8749, 0.6657, 0.5764], ["N", 0.2461, 0.2732, 0.7942], ["Si", 0.9504, 0.9176, 0.8256], ["O", 0.6541, 0.1173, 0.5868], ["Si", 0.7166, 0.0016, 0.6059], ["N", 0.3921, 0.6609, 0.7561], ["Si", 0.3166, 0.0351, 0.6206], ["N", 0.2759, 0.4564, 0.5536], ["N", 0.6575, 0.1199, 0.4457], ["Si", 0.836, 0.9504, 0.6668], ["Si", 0.2684, 0.363, 0.6914], ["N", 0.3391, 0.4776, 0.8335], ["Al", 0.3453, 0.8984, 0.8366], ["N", 0.5877, 0.3213, 0.6217], ["O", 0.1118, 0.5109, 0.4901], ["Si", 0.7146, 0.9598, 0.8655], ["N", 0.4736, 0.0569, 0.9102], ["Al", 0.8216, 0.7052, 0.6876], ["O", 0.7877, 0.2045, 0.8201], ["N", 0.2103, 0.0728, 0.5884], ["O", 0.9113, 0.6666, 0.7347], ["O", 0.2014, 0.9464, 0.5106], ["O", 0.4803, 0.2581, 0.5517], ["Si", 0.1643, 0.123, 0.6923], ["O", 0.0358, 0.4643, 0.5723], ["N", 0.727, 0.3592, 0.8932], ["Al", 0.955, 0.4281, 0.7906], ["Al", 0.2759, 0.5507, 0.5086], ["Si", 0.5787, 0.6251, 0.6619], ["Si", 0.3864, 0.7956, 0.6562], ["O", 0.2233, 0.4364, 0.6489], ["O", 0.3984, 0.3911, 0.9799], ["N", 0.5173, 0.733, 0.5246], ["O", 0.292, 0.3071, 0.9136], ["O", 0.6435, 0.4215, 0.8198], ["Si", 0.155, 0.8133, 0.5099], ["Al", 0.3799, 0.1691, 0.7955], ["O", 0.8352, 0.0686, 0.6998], ["Si", 0.3431, 0.4319, 0.9345], ["N", 0.6118, 0.2326, 0.9564], ["N", 0.4311, 0.5325, 0.9066], ["Si", 0.796, 0.3378, 0.7125], ["O", 0.6724, 0.5631, 0.5364], ["N", 0.4332, 0.4911, 0.4932], ["Al", 0.5173, 0.0981, 0.8563], ["Si", 0.4071, 0.7872, 0.497], ["Si", 0.228, 0.4143, 0.8085], ["N", 0.4088, 0.8818, 0.4587], ["N", 0.712, 0.2473, 0.7414], ["N", 0.3112, 0.8764, 0.622], ["O", 0.8283, 0.3567, 0.9737], ["N", 0.2622, 0.9134, 0.8895], ["Si", 0.7036, 0.843, 0.946], ["Al", 0.6723, 0.8875, 0.7926], ["O", 0.0919, 0.5594, 0.7088], ["N", 0.6497, 0.9793, 0.9641], ["Si", 0.4632, 0.7345, 0.7956], ["N", 0.8037, 0.9252, 0.8256], ["N", 0.5995, 0.7324, 0.9518], ["Si", 0.4249, 0.525, 0.7325], ["O", 0.4831, 0.4383, 0.7655], ["O", 0.6804, 0.5838, 0.8784], ["O", 0.0132, 0.0568, 0.8293], ["O", 0.8801, 0.2759, 0.6765], ["Al", 0.3675, 0.3393, 0.5309], ["N", 0.0388, 0.8813, 0.868], ["N", 0.127, 0.6321, 0.6202], ["N", 0.7871, 0.7456, 0.4994], ["O", 0.8924, 0.5248, 0.5098], ["Si", 0.1389, 0.2253, 0.7599], ["N", 0.2949, 0.6994, 0.681], ["Si", 0.5584, 0.5912, 0.5061], ["Al", 0.7854, 0.2224, 0.875], ["Al", 0.6777, 0.1009, 0.718], ["O", 0.0785, 0.7105, 0.9399], ["O", 0.5532, 0.1248, 0.6861], ["Al", 0.1924, 0.0909, 0.5341], ["O", 0.034, 0.7917, 0.4813], ["N", 0.6947, 0.0959, 0.8892], ["N", 0.2284, 0.5138, 0.9536], ["O", 0.4968, 0.7241, 0.6374], ["O", 0.6487, 0.5551, 0.6256], ["N", 0.1773, 0.8279, 0.7394], ["Al", 0.6528, 0.8358, 0.53], ["Si", 0.736, 0.4697, 0.8562], ["O", 0.7031, 0.4044, 0.68], ["O", 0.0461, 0.8833, 0.6115], ["N", 0.6102, 0.6043, 0.4575], ["N", 0.0539, 0.1072, 0.6583], ["Si", 0.8058, 0.6217, 0.5329], ["O", 0.1661, 0.1311, 0.8803], ["Si", 0.4146, 0.1504, 0.6972], ["N", 0.9108, 0.8389, 0.6858], ["O", 0.202, 0.9537, 0.8146], ["Al", 0.145, 0.7925, 0.8964], ["O", 0.9876, 0.3195, 0.5088], ["N", 0.3951, 0.7269, 0.8423], ["O", 0.7072, 0.8897, 0.5758], ["Si", 0.7003, 0.4202, 0.6262], ["Al", 0.616, 0.8591, 0.6935], ["N", 0.8353, 0.8487, 0.9739], ["Si", 0.9033, 0.8455, 0.4952], ["Al", 0.4851, 0.3991, 0.8172], ["Al", 0.1885, 0.5858, 0.6687], ["N", 0.1641, 0.2707, 0.7105], ["N", 0.023, 0.4857, 0.9054], ["Si", 0.7023, 0.35, 0.9433], ["N", 0.497, 0.5238, 0.6876], ["N", 0.944, 0.2543, 0.8743], ["O", 0.8965, 0.5757, 0.6652], ["N", 0.6387, 0.958, 0.4964], ["N", 0.8664, 0.0467, 0.6226], ["O", 0.452, 0.8702, 0.6967], ["Si", 0.5378, 0.2028, 0.5929], ["N", 0.5164, 0.2347, 0.8198], ["N", 0.072, 0.2613, 0.945], ["Al", 0.182, 0.4936, 0.5954], ["O", 0.8378, 0.141, 0.5024], ["O", 0.2702, 0.2192, 0.5064], ["O", 0.4421, 0.1035, 0.6103], ["Al", 0.6652, 0.2717, 0.7943], ["O", 0.0335, 0.1218, 0.5487], ["Al", 0.4669, 0.9627, 0.7444], ["Al", 0.9667, 0.7965, 0.5757], ["Al", 0.174, 0.7889, 0.608], ["Si", 0.9537, 0.5432, 0.7115], ["Si", 0.0077, 0.3437, 0.9068], ["Si", 0.1243, 0.5737, 0.9242], ["Si", 0.1379, 0.9997, 0.8613], ["Al", 0.0531, 0.0445, 0.6039], ["O", 0.8278, 0.4234, 0.6059], ["Si", 0.3501, 0.6004, 0.8666], ["O", 0.0106, 0.2687, 0.7829], ["N", 0.996, 0.8856, 0.7781], ["O", 0.2105, 0.6434, 0.8852], ["O", 0.383, 0.0533, 0.833], ["Al", 0.9987, 0.7991, 0.7317], ["O", 0.41, 0.8704, 0.7841], ["Si", 0.1978, 0.1961, 0.9251]]}, "structure_after_r2scan": {"lattice_angstrom": [[11.336, 0.0, 0.0], [0.0, 11.336, 0.0], [0.0, 0.0, 32.603]], "sites_fractional": [["Ga", 0.9989, 0.0221, 0.4288], ["Ga", 0.2174, 0.1947, 0.4497], ["Ga", 0.0351, 0.5074, 0.4336], ["Ga", 0.2902, 0.7939, 0.4274], ["Ga", 0.5425, 0.9813, 0.4457], ["Ga", 0.7179, 0.231, 0.4134], ["Ga", 0.4904, 0.5082, 0.4342], ["Ga", 0.7228, 0.7084, 0.4405], ["As", 0.1445, 0.3617, 0.3969], ["As", 0.3758, 0.1129, 0.4009], ["As", 0.1242, 0.8829, 0.3915], ["As", 0.3689, 0.6278, 0.3887], ["As", 0.6057, 0.3846, 0.3869], ["As", 0.8803, 0.1334, 0.3817], ["As", 0.6382, 0.8594, 0.3919], ["As", 0.8826, 0.6218, 0.3973], ["Ga", 0.0118, 0.2609, 0.3461], ["Ga", 0.256, 0.0079, 0.3493], ["Ga", 0.0004, 0.7494, 0.3491], ["Ga", 0.2477, 0.4976, 0.3475], ["Ga", 0.4837, 0.2399, 0.3496], ["Ga", 0.7473, 0.9931, 0.3471], ["Ga", 0.5047, 0.7515, 0.3477], ["Ga", 0.7529, 0.5017, 0.3485], ["As", 0.125, 0.125, 0.3042], ["As", 0.375, 0.375, 0.3042], ["As", 0.125, 0.625, 0.3042], ["As", 0.375, 0.875, 0.3042], ["As", 0.625, 0.125, 0.3042], ["As", 0.875, 0.375, 0.3042], ["As", 0.625, 0.625, 0.3042], ["As", 0.875, 0.875, 0.3042], ["Ga", 0.0, 0.0, 0.2608], ["Ga", 0.25, 0.25, 0.2608], ["Ga", 0.0, 0.5, 0.2608], ["Ga", 0.25, 0.75, 0.2608], ["Ga", 0.5, 0.0, 0.2608], ["Ga", 0.75, 0.25, 0.2608], ["Ga", 0.5, 0.5, 0.2608], ["Ga", 0.75, 0.75, 0.2608], ["As", 0.125, 0.375, 0.2173], ["As", 0.375, 0.125, 0.2173], ["As", 0.125, 0.875, 0.2173], ["As", 0.375, 0.625, 0.2173], ["As", 0.625, 0.375, 0.2173], ["As", 0.875, 0.125, 0.2173], ["As", 0.625, 0.875, 0.2173], ["As", 0.875, 0.625, 0.2173], ["Ga", 0.0, 0.25, 0.1739], ["Ga", 0.25, 0.0, 0.1739], ["Ga", 0.0, 0.75, 0.1739], ["Ga", 0.25, 0.5, 0.1739], ["Ga", 0.5, 0.25, 0.1739], ["Ga", 0.75, 0.0, 0.1739], ["Ga", 0.5, 0.75, 0.1739], ["Ga", 0.75, 0.5, 0.1739], ["As", 0.125, 0.125, 0.1304], ["As", 0.375, 0.375, 0.1304], ["As", 0.125, 0.625, 0.1304], ["As", 0.375, 0.875, 0.1304], ["As", 0.625, 0.125, 0.1304], ["As", 0.875, 0.375, 0.1304], ["As", 0.625, 0.625, 0.1304], ["As", 0.875, 0.875, 0.1304], ["Ga", 0.0021, 0.9996, 0.0845], ["Ga", 0.2502, 0.2473, 0.0868], ["Ga", 0.0004, 0.4996, 0.0868], ["Ga", 0.2464, 0.7516, 0.0844], ["Ga", 0.5013, 0.001, 0.0888], ["Ga", 0.7522, 0.2458, 0.0873], ["Ga", 0.4949, 0.5095, 0.0877], ["Ga", 0.7506, 0.7445, 0.0864], ["As", 0.1169, 0.3678, 0.0436], ["As", 0.3856, 0.1298, 0.0438], ["As", 0.1163, 0.8709, 0.0364], ["As", 0.3812, 0.6382, 0.0402], ["As", 0.6192, 0.3742, 0.0498], ["As", 0.8756, 0.1247, 0.0396], ["As", 0.6173, 0.8689, 0.0486], ["As", 0.8822, 0.6231, 0.0388], ["Ga", 0.9781, 0.2659, 0.9934], ["Ga", 0.2635, 0.9989, 0.0034], ["Ga", 0.9686, 0.765, 0.9866], ["Ga", 0.2636, 0.4859, 0.0086], ["Ga", 0.5023, 0.2678, 0.9992], ["Ga", 0.7625, 0.9699, 0.0058], ["Ga", 0.4923, 0.7849, 0.9915], ["Ga", 0.752, 0.4816, 0.0064], ["Al", 0.5299, 0.3636, 0.6716], ["Si", 0.9777, 0.1729, 0.5042], ["O", 0.8654, 0.9447, 0.4596], ["N", 0.2924, 0.0736, 0.6712], ["Si", 0.2786, 0.7308, 0.7291], ["O", 0.8525, 0.4638, 0.8285], ["Si", 0.1263, 0.9379, 0.7692], ["N", 0.1296, 0.0719, 0.7445], ["N", 0.6617, 0.7028, 0.6907], ["O", 0.1199, 0.7594, 0.5534], ["O", 0.3698, 0.8926, 0.9693], ["Al", 0.5821, 0.5868, 0.9215], ["Si", 0.7453, 0.0443, 0.4773], ["Si", 0.6, 0.085, 0.9335], ["O", 0.2846, 0.4664, 0.7229], ["O", 0.0983, 0.4676, 0.801], ["O", 0.9264, 0.8979, 0.5369], ["N", 0.2718, 0.715, 0.4928], ["Si", 0.01, 0.4479, 0.5209], ["N", 0.2502, 0.0772, 0.9527], ["O", 0.6476, 0.4758, 0.9581], ["O", 0.7196, 0.8459, 0.8966], ["N", 0.6281, 0.9482, 0.7418], ["N", 0.3969, 0.0984, 0.7454], ["Si", 0.9089, 0.1387, 0.6627], ["N", 0.0707, 0.1246, 0.4659], ["N", 0.6869, 0.936, 0.6523], ["N", 0.3946, 0.2894, 0.6847], ["Al", 0.941, 0.1858, 0.8234], ["O", 0.5961, 0.7394, 0.7917], ["N", 0.8873, 0.4269, 0.7367], ["Al", 0.9301, 0.5437, 0.6079], ["O", 0.5855, 0.9536, 0.8354], ["Si", 0.3441, 0.981, 0.9272], ["N", 0.8751, 0.6614, 0.5741], ["N", 0.2415, 0.2666, 0.7939], ["Si", 0.9442, 0.9101, 0.8258], ["O", 0.649, 0.109, 0.5849], ["Si", 0.7153, 0.9965, 0.6046], ["N", 0.3843, 0.6546, 0.755], ["Si", 0.3123, 0.0297, 0.6201], ["N", 0.275, 0.4532, 0.5526], ["N", 0.6588, 0.111, 0.442], ["Si", 0.8307, 0.9441, 0.6659], ["Si", 0.2645, 0.3568, 0.6903], ["N", 0.3344, 0.4714, 0.833], ["Al", 0.3404, 0.8931, 0.8362], ["N", 0.5881, 0.3143, 0.6209], ["O", 0.1124, 0.5093, 0.4888], ["Si", 0.7073, 0.952, 0.8647], ["N", 0.4683, 0.0493, 0.9099], ["Al", 0.8162, 0.6998, 0.6871], ["O", 0.7831, 0.1983, 0.8194], ["N", 0.2053, 0.0691, 0.5881], ["O", 0.9041, 0.661, 0.7346], ["O", 0.202, 0.9438, 0.5097], ["O", 0.4781, 0.2523, 0.5508], ["Si", 0.1606, 0.1156, 0.6923], ["O", 0.0339, 0.4564, 0.5701], ["N", 0.7232, 0.3527, 0.8928], ["Al", 0.9504, 0.4212, 0.7902], ["Al", 0.2762, 0.5475, 0.5077], ["Si", 0.5732, 0.6193, 0.6608], ["Si", 0.3806, 0.7901, 0.6557], ["O", 0.2171, 0.4304, 0.6481], ["O", 0.3944, 0.385, 0.9797], ["N", 0.519, 0.7301, 0.5234], ["O", 0.2861, 0.3008, 0.9134], ["O", 0.6385, 0.4151, 0.8198], ["Si", 0.1559, 0.8106, 0.5089], ["Al", 0.376, 0.1626, 0.7949], ["O", 0.8303, 0.0621, 0.699], ["Si", 0.3385, 0.4254, 0.9341], ["N", 0.6084, 0.226, 0.9559], ["N", 0.4262, 0.5263, 0.9062], ["Si", 0.7915, 0.3328, 0.7118], ["O", 0.6737, 0.5572, 0.5339], ["N", 0.433, 0.4899, 0.4922], ["Al", 0.513, 0.0918, 0.8558], ["Si", 0.4088, 0.7842, 0.4958], ["Si", 0.2231, 0.4075, 0.8083], ["N", 0.4103, 0.8768, 0.457], ["N", 0.7071, 0.2421, 0.7407], ["N", 0.3069, 0.8712, 0.6209], ["O", 0.8246, 0.351, 0.9735], ["N", 0.2564, 0.9063, 0.8893], ["Si", 0.6992, 0.8366, 0.9457], ["Al", 0.666, 0.8791, 0.7918], ["O", 0.0871, 0.5571, 0.7085], ["N", 0.6475, 0.9738, 0.9634], ["Si", 0.4555, 0.728, 0.7947], ["N", 0.797, 0.9174, 0.8251], ["N", 0.5955, 0.7255, 0.9518], ["Si", 0.42, 0.5183, 0.7317], ["O", 0.4777, 0.4331, 0.7652], ["O", 0.6762, 0.5771, 0.8783], ["O", 0.0069, 0.0492, 0.8297], ["O", 0.874, 0.2697, 0.6753], ["Al", 0.3654, 0.3345, 0.5306], ["N", 0.034, 0.873, 0.8678], ["N", 0.1185, 0.624, 0.6185], ["N", 0.7889, 0.7404, 0.4973], ["O", 0.8914, 0.5188, 0.5074], ["Si", 0.1348, 0.2187, 0.7595], ["N", 0.2856, 0.6958, 0.6799], ["Si", 0.5584, 0.5881, 0.5047], ["Al", 0.7801, 0.2156, 0.8742], ["Al", 0.6723, 0.0956, 0.7176], ["O", 0.0739, 0.7037, 0.9398], ["O", 0.5498, 0.1183, 0.6851], ["Al", 0.1901, 0.0868, 0.5338], ["O", 0.0361, 0.7889, 0.4794], ["N", 0.6868, 0.0893, 0.8878], ["N", 0.2243, 0.5079, 0.9537], ["O", 0.488, 0.715, 0.6363], ["O", 0.6429, 0.549, 0.6244], ["N", 0.1693, 0.8212, 0.7392], ["Al", 0.6551, 0.832, 0.5286], ["Si", 0.7316, 0.4633, 0.8559], ["O", 0.6999, 0.4006, 0.6792], ["O", 0.042, 0.8775, 0.6105], ["N", 0.6081, 0.6036, 0.4558], ["N", 0.0497, 0.1005, 0.6583], ["Si", 0.8066, 0.6163, 0.5309], ["O", 0.1613, 0.1235, 0.8803], ["Si", 0.4112, 0.145, 0.6962], ["N", 0.9053, 0.8333, 0.6854], ["O", 0.1967, 0.9475, 0.8145], ["Al", 0.1397, 0.7848, 0.8961], ["O", 0.9894, 0.3163, 0.5047], ["N", 0.3885, 0.7205, 0.8416], ["O", 0.711, 0.8851, 0.5741], ["Si", 0.6991, 0.4157, 0.6254], ["Al", 0.6114, 0.8539, 0.6922], ["N", 0.8314, 0.8424, 0.9733], ["Si", 0.9047, 0.8404, 0.4932], ["Al", 0.4801, 0.3929, 0.8167], ["Al", 0.1811, 0.5799, 0.6674], ["N", 0.1616, 0.2635, 0.7101], ["N", 0.0172, 0.4799, 0.9051], ["Si", 0.6986, 0.3439, 0.9428], ["N", 0.492, 0.5175, 0.6867], ["N", 0.9389, 0.2489, 0.8736], ["O", 0.8925, 0.5715, 0.6646], ["N", 0.6415, 0.9528, 0.4945], ["N", 0.863, 0.0422, 0.6218], ["O", 0.4478, 0.8653, 0.6951], ["Si", 0.5353, 0.1971, 0.5923], ["N", 0.5123, 0.2284, 0.8192], ["N", 0.0664, 0.2545, 0.9447], ["Al", 0.1788, 0.4858, 0.5942], ["O", 0.8389, 0.1382, 0.498], ["O", 0.2688, 0.215, 0.5059], ["O", 0.4374, 0.0998, 0.6097], ["Al", 0.6609, 0.2658, 0.7938], ["O", 0.0314, 0.1196, 0.5465], ["Al", 0.4611, 0.9558, 0.7436], ["Al", 0.9644, 0.7934, 0.5737], ["Al", 0.1698, 0.7827, 0.6076], ["Si", 0.9489, 0.539, 0.7112], ["Si", 0.0024, 0.3374, 0.9065], ["Si", 0.1201, 0.5664, 0.924], ["Si", 0.1324, 0.992, 0.8613], ["Al", 0.0489, 0.0393, 0.6037], ["O", 0.827, 0.4223, 0.6051], ["Si", 0.3454, 0.5937, 0.8662], ["O", 0.0061, 0.2616, 0.7824], ["N", 0.9899, 0.8791, 0.7782], ["O", 0.2055, 0.6355, 0.8851], ["O", 0.3786, 0.0475, 0.8325], ["Al", 0.9924, 0.7943, 0.7315], ["O", 0.4031, 0.8641, 0.7833], ["Si", 0.1925, 0.1889, 0.925]]}, "definitions": "The barrier for holes is the channel's valence edge less the insulator's, and that for electrons is the insulator's conduction edge less the channel's. By our own rule, the glass's valence edge passes over one filled level for every 20 anions, which in oxides usually puts it 0.2 to 0.7 eV under the highest, and with nitrogen can put it further. Its conduction edge passes over up to as many empty levels that are spread over fewer than ten atoms.", "run_times": ["r²SCAN and HSE06 on the channel's crystal in our DFT code (8 atoms): 46 s on 16 vCPUs (Intel Xeon).", "melt, quench and vibrations of the glass with PET-MAD, 6 runs (122 atoms): 2,355 to 3,455 s each on 4 vCPUs (AMD EPYC).", "r²SCAN relaxation of the glass in our DFT code, 6 runs (122 atoms): 114 to 512 s each on 16 vCPUs (AMD EPYC, Intel Xeon).", "levels of the glass in our DFT code, once with HSE06 and twice with dielectric-dependent PBE0, 6 runs (122 atoms): 150 to 488 s each on 16 vCPUs (AMD EPYC, Intel Xeon).", "melt and quench of the insulator on the channel with PET-MAD, 10 runs (261 atoms): 711 to 1,678 s each on 16 vCPUs (AMD EPYC, Intel Xeon).", "r²SCAN relaxation of the stack in our DFT code, 10 runs (261 atoms): 189 to 531 s each on 16 vCPUs (AMD EPYC, Intel Xeon)."]}